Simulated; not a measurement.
{"formula": "ZnScInS3", "space_group": "Cmcm", "property": "Bader charges", "method": {"name": "r²SCAN, with Bader's analysis of the density", "program": "our DFT code", "known_error": "In our tests on over 100 crystals, our DFT code's and VASP's mean charges of an element differed by 0.01 e in the median, and by about 0.3 e at most, in perchlorates, where our DFT code's match a calculation with all the electrons."}, "notes": ["A Bader charge is not an oxidation state: in a salt it's usually smaller, and in an alloy it also counts how the atoms share the space.", "Our own script averages the atoms' charges, and gives any maximum of the density on a bond between two like atoms of a non-metal or metalloid to those atoms.", "The remaining notes are on the crystal's structure and ground state.", "The gap in r²SCAN is typically 20 to 30% too narrow, by our tests."], "values": {"mean_charges_e": {"Zn": 0.86, "Sc": 1.87, "In": 0.76, "S": -1.16}, "mean_basin_volumes_Å3": {"Zn": 12.0, "Sc": 10.2, "In": 27.8, "S": 28.0}}, "structure": {"cell": {"a": 3.784, "b": 14.075, "c": 10.049}, "sites": [["Zn", "4c", 0, 0.4581, 0.25], ["Sc", "4a", 0, 0, 0], ["In", "4c", 0, 0.7406, 0.25], ["S", "4c", 0, 0.0595, 0.25], ["S", "8f", 0, 0.3784, 0.0521]], "relaxed_in": "r²SCAN", "starting_structure": "a calculated one from the Open Quantum Materials Database"}, "ground_state": {"method": "r²SCAN", "program": "our DFT code", "energy_above_hull_meV_per_atom": 94, "magnetic_order": "none"}, "run_times": {"this_property": ["Our DFT code, r²SCAN single point with Bader charges (12 atoms, 144 k-points): 10 s on 4 vCPUs (AMD EPYC)."]}}